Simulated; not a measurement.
{"material": "amorphous SiO₂/largely crystalline HfO₂ with an oxide layer of 75% Ti and 25% Bi", "family": "dipole layers between amorphous silica and largely crystalline hafnia", "design": {"dopant": "Ti", "codopant": "Bi", "share": 25}, "added_cations_1e14_per_cm2": {"Bi": 1.81, "Ti": 5.44}, "method": "Learned potentials made this structure. NEP89 quenched the two films, and PET-MAD relaxed them, and then, with every mass set to 25 u, melted the middle of the stack at 5000 K, held it at 3200 K for 4.5 ps, cooled it to 1400 K in 9 ps and then to 100 K, and relaxed it. r²SCAN at 500 eV (PAW, Γ point, dipole correction) then relaxed it for up to 12 steps, towards 0.12 eV/Å. Atoms tagged 0 stayed where the potentials put them, and those tagged 2 moved as one body. The undoped stacks' and crystalline oxides' values were calculated beforehand in the DFT code, with the same PAW files. A threshold shift is the vacuum step of a blank, which is the same stack with a layer of HfO₂, less this stack's.", "check_against_measurements": "This method missed its check: for six elements, differences between mean shifts were 0.32 V off, where 0.25 was allowed and predicting no change gives 0.44. That supports a large change's direction, and not its size. The other quantities are unchecked. No measured shift was compared for Bi. Measured with Ti alone, in other stacks: about +0.25 V for 1 nm of its oxide (Maeng et al., Applied Physics Letters 96, 082905, 2010).", "limits": "There is no silicon channel, gate metal or fixed charge, and the layer was put at the interface by hand. The potentials have no explicit long-range electrostatics. PET-MAD's energies favour large dipoles more than r²SCAN's do, so it probably exaggerates differences between layers. The slab's free faces can set its gap. The melt's height is fixed by an assumed volume for each oxide, which the added thickness mostly repeats.", "note": "This is one small glass. Its step scatters from glass to glass by 0.6 to 1.2 V, depending on the layer, so only the mean of many is a prediction. A state's shares are as the DFT code divides it among the atoms, and another division would give other shares.", "zero_of_the_shifts": "The blank only adds HfO₂ to HfO₂, which should shift nothing, yet its vacuum step lies 0.26 ± 0.05 V from that of the stack with no layer, for an unknown cause. So the zero of these shifts is unsure by about that much, and those from the blank were mostly more negative than the measured ones.", "threshold_shift_of_all_cells_V": {"mean": -0.28, "standard_error": 0.057, "cells": 126, "mean_from_the_stack_with_no_layer": -0.018}, "r2SCAN": {"vacuum_step_hafnia_less_silica_eV": -1.392, "slab_gap_eV": 2.952, "highest_filled_state_shares": {"O": 0.92, "Si": 0.0, "Hf": 0.03, "Bi": 0.03, "Ti": 0.02}, "lowest_empty_state_shares": {"O": 0.21, "Si": 0.01, "Hf": 0.0, "Bi": 0.0, "Ti": 0.78}, "threshold_shift_V": -0.128, "largest_force_left_eV_per_angstrom": 1.114, "dopants": {"Bi": {"effective_coordination_number": 3.59, "oxygen_bond_angstrom": 2.179, "share_of_its_oxygens_on_Si": 0.25, "share_of_its_oxygens_on_Hf": 0.25}, "Ti": {"effective_coordination_number": 4.06, "oxygen_bond_angstrom": 1.865, "share_of_its_oxygens_on_Si": 0.38, "share_of_its_oxygens_on_Hf": 0.24}}, "Si_O_Si_bridges": 44, "oxygens_on_one_Si": 8, "O_O_bonds": 0}, "structure_from_the_learned_potentials": {"cell_angstrom": [10.5, 10.5, 29.0], "elements": "O Si O Si O O O Si O O Si Si O O Si Si O Si O Si O O O O O O Si O O Si Si O Si O O O O O O O O O Si O Si Si Si Si O O O O O O O O Si Si O O O O Si Si O O Si O O O O Si O O Hf O Hf O O O O O O O Hf Hf O Hf O O O O O O O O O O O Hf O Hf O O O Hf Hf O Hf O Hf O O O O Hf O O O O O Hf Hf Hf O Hf O Hf O O O O O Hf Hf O Hf Hf Hf O Hf O Hf O O Bi O Ti O Bi Ti O O O O Ti O O O Ti O O O Ti Ti O O", "tags": "10011010111001110001011000111001110010000001100101111000100010110011111012112111111111122212211122222221211122212221212122211111222121122221112211111111111111111111111", "positions_angstrom": [[6.046, 1.278, 12.152], [8.084, 5.656, 6.531], [2.458, 1.23, 7.727], [9.649, 0.702, 12.187], [4.056, 6.085, 9.853], [4.621, 7.228, 5.436], [2.451, 3.04, 9.808], [8.967, 0.831, 7.115], [3.973, 7.28, 12.188], [5.607, 8.18, 10.339], [3.02, 3.342, 11.303], [7.81, 8.662, 6.732], [7.625, 8.585, 8.366], [8.476, 6.663, 10.692], [3.107, 6.31, 11.154], [6.558, 9.161, 9.461], [8.011, 5.58, 8.159], [2.859, 3.557, 5.698], [8.404, 7.239, 6.204], [8.385, 6.346, 12.31], [5.014, 1.647, 7.174], [0.176, 7.466, 15.022], [8.267, 0.204, 12.96], [6.356, 9.006, 6.1], [0.539, 3.223, 7.896], [4.599, 8.04, 7.899], [5.981, 2.581, 11.165], [9.332, 4.288, 9.978], [6.878, 5.99, 12.789], [5.016, 5.669, 5.85], [3.93, 6.607, 8.326], [7.271, 10.008, 10.649], [1.233, 7.389, 9.146], [2.61, 4.877, 11.724], [9.648, 1.973, 6.167], [4.716, 5.544, 7.428], [1.501, 0.494, 10.416], [10.43, 6.488, 8.883], [6.643, 5.344, 5.766], [5.637, 10.237, 8.689], [2.336, 6.854, 8.083], [2.965, 3.714, 7.309], [6.07, 1.26, 8.321], [7.227, 3.548, 11.422], [4.759, 8.623, 11.657], [10.417, 3.417, 6.377], [4.815, 8.59, 6.37], [9.043, 7.461, 14.971], [9.85, 0.458, 8.41], [9.772, 10.178, 10.915], [6.832, 10.177, 18.078], [2.484, 2.228, 12.383], [1.796, 7.12, 10.652], [3.967, 4.629, 5.103], [7.546, 1.38, 7.674], [0.984, 8.976, 8.975], [6.882, 10.385, 12.168], [3.644, 0.997, 6.585], [3.87, 9.921, 6.155], [9.304, 4.615, 6.146], [4.619, 3.366, 11.396], [1.226, 3.705, 5.394], [9.051, 5.79, 9.408], [8.83, 3.714, 11.407], [8.76, 9.914, 6.328], [3.258, 1.998, 5.338], [0.256, 10.296, 9.609], [3.754, 9.854, 11.451], [6.0, 2.181, 9.61], [9.451, 2.264, 11.703], [0.452, 0.779, 13.119], [2.073, 2.758, 8.262], [7.095, 4.797, 18.814], [3.261, 9.124, 22.075], [8.542, 3.456, 18.247], [8.511, 7.406, 20.079], [1.508, 8.01, 22.361], [1.495, 7.834, 20.234], [10.142, 10.214, 18.076], [10.382, 2.389, 18.205], [5.907, 9.162, 12.778], [2.212, 1.585, 15.487], [5.037, 2.502, 20.253], [2.001, 4.887, 16.948], [3.272, 1.254, 19.718], [3.229, 6.634, 19.806], [3.344, 0.027, 17.925], [10.259, 0.097, 23.464], [8.508, 4.194, 23.89], [5.007, 4.194, 23.897], [4.893, 1.428, 15.983], [8.51, 1.389, 23.838], [1.511, 9.448, 23.887], [5.008, 7.82, 20.225], [1.561, 0.01, 19.767], [1.704, 5.313, 19.775], [10.258, 9.124, 22.074], [8.507, 9.446, 23.889], [5.008, 6.637, 23.84], [3.26, 5.344, 23.466], [10.256, 1.347, 21.879], [3.261, 0.094, 23.466], [1.506, 6.638, 23.832], [8.511, 2.426, 20.131], [1.505, 1.39, 23.836], [10.222, 1.007, 19.719], [10.4, 6.527, 19.733], [6.365, 3.656, 14.455], [6.759, 0.095, 23.466], [3.261, 3.874, 22.075], [8.507, 2.759, 22.364], [8.509, 10.329, 19.951], [6.755, 3.875, 22.076], [3.26, 1.348, 21.884], [5.009, 9.445, 23.893], [1.371, 3.762, 18.516], [6.753, 6.598, 21.884], [4.984, 10.49, 19.879], [6.756, 9.126, 22.074], [1.497, 2.508, 20.255], [10.258, 6.597, 21.879], [8.507, 8.01, 22.363], [6.757, 5.343, 23.468], [1.452, 9.16, 18.219], [5.286, 6.516, 14.947], [8.509, 8.936, 18.084], [9.947, 4.877, 18.704], [5.062, 9.084, 18.391], [1.511, 4.196, 23.889], [3.26, 6.598, 21.882], [5.012, 1.388, 23.842], [3.24, 7.89, 18.255], [8.51, 6.636, 23.833], [5.176, 3.708, 18.489], [6.617, 6.476, 19.748], [10.26, 3.872, 22.074], [5.009, 8.007, 22.365], [1.51, 2.759, 22.362], [10.26, 5.344, 23.463], [8.354, 3.157, 16.345], [6.813, 0.984, 19.742], [4.765, 5.329, 19.651], [5.008, 2.757, 22.366], [6.757, 1.349, 21.882], [6.648, 7.69, 18.21], [6.945, 1.905, 15.416], [1.513, 9.024, 12.846], [1.61, 8.517, 14.68], [3.458, 9.727, 14.331], [1.377, 2.91, 14.192], [3.361, 5.326, 15.823], [9.212, 4.9, 12.478], [4.915, 9.062, 16.311], [3.254, 2.827, 18.401], [8.232, 6.062, 15.278], [4.52, 8.232, 14.834], [10.393, 7.737, 18.174], [2.929, 7.252, 15.147], [8.861, 7.562, 13.287], [6.683, 5.416, 14.515], [8.525, 8.564, 16.057], [3.001, 4.266, 14.477], [4.746, 4.648, 16.806], [2.118, 0.044, 12.099], [3.468, 0.389, 15.983], [6.672, 2.318, 18.189], [1.658, 9.488, 16.217]]}, "structure_after_r2SCAN": {"cell_angstrom": [10.5, 10.5, 29.0], "elements": "O Si O Si O O O Si O O Si Si O O Si Si O Si O Si O O O O O O Si O O Si Si O Si O O O O O O O O O Si O Si Si Si Si O O O O O O O O Si Si O O O O Si Si O O Si O O O O Si O O Hf O Hf O O O O O O O Hf Hf O Hf O O O O O O O O O O O Hf O Hf O O O Hf Hf O Hf O Hf O O O O Hf O O O O O Hf Hf Hf O Hf O Hf O O O O O Hf Hf O Hf Hf Hf O Hf O Hf O O Bi O Ti O Bi Ti O O O O Ti O O O Ti O O O Ti Ti O O", "tags": "10011010111001110001011000111001110010000001100101111000100010110011111012112111111111122212211122222221211122212221212122211111222121122221112211111111111111111111111", "positions_angstrom": [[6.058, 1.296, 12.168], [8.084, 5.656, 6.531], [2.458, 1.23, 7.727], [9.673, 0.69, 12.177], [4.061, 6.086, 9.848], [4.621, 7.228, 5.436], [2.485, 3.094, 9.784], [8.967, 0.831, 7.115], [3.948, 7.392, 12.081], [5.69, 8.11, 10.258], [3.06, 3.378, 11.27], [7.81, 8.662, 6.732], [7.625, 8.585, 8.366], [8.385, 6.593, 10.632], [3.093, 6.328, 11.122], [6.584, 9.175, 9.437], [8.011, 5.58, 8.159], [2.859, 3.557, 5.698], [8.404, 7.239, 6.204], [8.273, 6.282, 12.238], [5.014, 1.647, 7.174], [0.095, 7.478, 14.779], [8.272, 0.186, 12.941], [6.356, 9.006, 6.1], [0.539, 3.223, 7.896], [4.599, 8.04, 7.899], [5.999, 2.588, 11.157], [9.393, 4.273, 9.962], [6.794, 5.917, 12.771], [5.016, 5.669, 5.85], [3.93, 6.607, 8.326], [7.254, 10.014, 10.655], [1.224, 7.392, 9.132], [2.65, 4.902, 11.733], [9.648, 1.973, 6.167], [4.716, 5.544, 7.428], [1.494, 0.562, 10.386], [10.43, 6.488, 8.883], [6.643, 5.344, 5.766], [5.637, 10.237, 8.689], [2.336, 6.854, 8.083], [2.965, 3.714, 7.309], [6.07, 1.26, 8.321], [7.267, 3.524, 11.327], [4.748, 8.668, 11.434], [10.417, 3.417, 6.377], [4.815, 8.59, 6.37], [8.956, 7.555, 14.747], [9.85, 0.458, 8.41], [9.767, 10.194, 10.891], [6.927, 10.467, 17.501], [2.506, 2.272, 12.333], [1.764, 7.08, 10.631], [3.967, 4.629, 5.103], [7.546, 1.38, 7.674], [0.984, 8.976, 8.975], [6.872, 10.392, 12.166], [3.644, 0.997, 6.585], [3.87, 9.921, 6.155], [9.304, 4.615, 6.146], [4.654, 3.399, 11.397], [1.226, 3.705, 5.394], [9.059, 5.764, 9.394], [8.857, 3.704, 11.384], [8.76, 9.914, 6.328], [3.258, 1.998, 5.338], [0.277, 10.316, 9.604], [3.771, 9.871, 11.106], [5.962, 2.16, 9.614], [9.486, 2.268, 11.73], [0.473, 0.781, 13.123], [2.073, 2.758, 8.262], [7.254, 5.066, 18.187], [3.374, 9.361, 21.452], [8.755, 3.775, 17.606], [8.619, 7.706, 19.463], [1.622, 8.247, 21.737], [1.616, 8.064, 19.597], [10.231, 10.477, 17.575], [10.581, 2.685, 17.665], [5.792, 9.179, 12.696], [2.052, 1.911, 15.45], [5.229, 2.749, 19.604], [2.59, 5.54, 17.064], [3.406, 1.496, 19.12], [3.31, 6.795, 19.079], [3.412, 0.274, 17.405], [10.373, 0.334, 22.84], [8.621, 4.431, 23.266], [5.12, 4.431, 23.274], [4.837, 1.665, 15.408], [8.624, 1.626, 23.215], [1.625, 9.685, 23.264], [5.077, 8.039, 19.604], [1.668, 0.294, 19.248], [1.732, 5.529, 19.394], [10.372, 9.361, 21.451], [8.621, 9.683, 23.266], [5.122, 6.874, 23.216], [3.374, 5.581, 22.842], [10.369, 1.584, 21.255], [3.374, 0.33, 22.843], [1.619, 6.875, 23.209], [8.61, 2.704, 19.47], [1.618, 1.627, 23.212], [10.334, 1.286, 19.128], [10.516, 6.772, 19.141], [6.515, 3.702, 14.268], [6.873, 0.332, 22.842], [3.375, 4.111, 21.451], [8.621, 2.996, 21.74], [8.583, 10.604, 19.41], [6.868, 4.112, 21.453], [3.374, 1.584, 21.26], [5.123, 9.682, 23.269], [1.561, 4.045, 18.056], [6.867, 6.835, 21.26], [5.104, 10.752, 19.306], [6.87, 9.363, 21.45], [1.648, 2.774, 19.663], [10.372, 6.834, 21.256], [8.621, 8.247, 21.74], [6.871, 5.58, 22.844], [1.55, 9.4, 17.751], [5.113, 6.82, 14.591], [8.6, 9.188, 17.675], [10.169, 5.181, 17.998], [5.146, 9.343, 17.833], [1.625, 4.433, 23.266], [3.374, 6.834, 21.258], [5.126, 1.625, 23.218], [3.354, 8.22, 17.676], [8.624, 6.872, 23.21], [5.304, 3.99, 17.88], [6.712, 6.718, 19.14], [10.373, 4.109, 21.451], [5.122, 8.244, 21.741], [1.624, 2.996, 21.739], [10.373, 5.581, 22.839], [8.748, 3.245, 15.756], [6.92, 1.272, 19.114], [4.947, 5.55, 19.108], [5.121, 2.994, 21.743], [6.871, 1.586, 21.258], [6.716, 7.959, 17.64], [7.062, 1.951, 15.234], [1.413, 9.011, 12.481], [1.431, 8.62, 14.342], [3.297, 10.126, 13.813], [1.186, 2.981, 13.952], [3.492, 5.74, 15.471], [9.186, 4.9, 12.45], [4.927, 9.407, 15.737], [3.411, 3.093, 17.826], [8.091, 6.22, 15.207], [4.456, 8.52, 14.33], [10.482, 8.006, 17.618], [2.866, 7.525, 14.737], [8.745, 7.576, 13.094], [6.535, 5.439, 14.56], [8.533, 8.824, 15.662], [2.736, 4.543, 14.49], [5.1, 4.874, 16.118], [2.233, 0.024, 12.046], [3.42, 0.671, 15.479], [6.803, 2.602, 17.439], [1.614, 9.708, 15.754]]}, "run_times": ["melt and quench of 2 cells with the learned potential PET-MAD, 64 runs (167 atoms): 2,158 to 6,281 s each on 4 vCPUs (AMD EPYC, Intel Xeon).", "r²SCAN relaxation, 128 runs (167 atoms): 103 to 1,185 s each on 16 vCPUs (AMD EPYC, Intel Xeon).", "HSE06 single point, 4 runs (167 atoms): 488 to 725 s each on 16 vCPUs (AMD EPYC, Intel Xeon)."]}